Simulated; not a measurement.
{"formula": "BeI2", "space_group": "Ibam", "property": "point defect", "of": {"defect": "Li on Be's site"}, "method": {"name": "HSE06 supercell at one k-point, with the atoms held where r²SCAN+rVV10 left them after a search in PBEsol, and corrected for its size", "program": "VASP 6.6.1, with our DFT code for the band gap and the permittivities, and pydefect 0.10.1 for the correction", "known_error": "Only two deep acceptors' levels were checked, which were 0.06 and 0.13 eV deeper than measured; it binds localised holes less deeply than our study in r²SCAN, by up to 2 eV in the widest gaps."}, "notes": ["Charges from +3 to −1 were calculated, in a supercell of 48 atoms whose images lie 12.0 Å apart. There, at one mean-value k-point, away from Γ, VASP relaxed 14 defect structures with PBEsol, and then, with r²SCAN+rVV10, the best at each charge that the defect held. A relaxation stops, often at its first step in the second functional, once it is predicted to gain under 4 meV more in the first or 8 meV in the second, and that gain is counted. One that runs out of steps may have up to 50 meV left. The size correction (after Kumagai and Oba) uses a static permittivity of 4.0 to 6.1 by axis.", "Only the nearest neighbours are listed, so longer bonds may be left out.", "The remaining notes are on the crystal's structure and ground state.", "A real form can lie above another if it is made at high pressure or temperature. DFT can also misrank two forms, as r²SCAN puts rutile above anatase, and hcp Co above bcc.", "The gap of a halide in r²SCAN+rVV10 is typically 25 to 35% too narrow, by our tests.", "With spin–orbit coupling a gap in r²SCAN+rVV10 is usually too narrow, so it needn't be nearer the real one than the gap without."], "caution": "Some of these results are doubtful; see the notes after them.", "values": {"host_band_gap_eV": 4.78, "stable_charges": [0, -1], "further_charges_may_be_stable": true, "transition_levels": [{"charges": "0/-1", "above_valence_band_eV": 0.62, "below_conduction_band_eV": 4.16}]}, "structure": {"cell": {"a": 5.985, "b": 11.329, "c": 6.01}, "sites": [["Be", "4a", 0, 0, 0.25], ["I", "8j", 0.224, 0.1186, 0]], "relaxed_in": "r²SCAN+rVV10", "starting_structure": "a measured one from the Crystallography Open Database"}, "ground_state": {"method": "r²SCAN+rVV10", "program": "our DFT code", "energy_above_hull_meV_per_atom": 13, "magnetic_order": "none"}, "notes_on_the_results": {"notes": ["VASP then ran HSE06 on three of the defect's structures and on the perfect cell, with the atoms held. Those are the states that were stable in r²SCAN or might become so, and the hybrid hasn't tested any other charge. The valence-band top is the perfect cell's highest level, moved by r²SCAN's step from its k-point to the true top, and the gap of 4.8 eV is HSE06's by our DFT code. These values leave out spin–orbit coupling, which narrows the ground state's gap by 0.34 eV.", "As the Fermi level rises through the gap, the defect's charge goes from 0 to −1. (0/−1) lies 0.62 eV above the valence-band top and 4.16 eV below the conduction-band bottom. No positive state was found to be stable in the gap (but no starting structure put a second hole into the first one's distortion).", "Counting from the valence-band top, the study from r²SCAN+rVV10's energies, in the same gap, has (0/−1) at 1.27 eV. That study's energy at a charge of 0 isn't plain r²SCAN's, whose self-interaction tends to spread a carrier. The trapped hole's energy is taken from its orbital, as calculated in the same structure without that carrier.", "At a charge of −1, it has 4 I at 2.65 Å and 2 Be at 2.99 Å, where Be had 4 I at 2.42 Å and 2 Be at 3.01 Å. At a charge of 0, with one unpaired electron and 80% of the atoms' spin on two I, it has 4 I at 2.61 to 2.89 Å and 2 Be at 2.98 to 3.12 Å, where Be had 4 I at 2.42 Å and 2 Be at 3.01 Å, and lies 0.4 Å off the site.", "With self-interaction taken out, the study in r²SCAN traps a hole 1.27 eV from the valence-band top, at a charge of 0. Methods can differ by half an eV or more on such a carrier, even on one structure.", "HSE06 often makes so wide a gap too narrow, by a few tenths of an eV or, in the widest, by over 2 eV, so levels may lie further from one edge or both than is given, and one just inside the true gap may be missed.", "The remaining notes are on the crystal's structure and ground state.", "The crystal lies 13 meV per atom above another structure of this formula, a measured one (COD 1526855) in space group I4_1/acd."]}, "run_times": {"this_property": ["Our DFT code, r²SCAN single point, 2 runs (6 atoms): 6 s (48 k-points) and 10 s (200 k-points) on 4 vCPUs (AMD EPYC).", "Our DFT code, r²SCAN single point with band energies, 3 runs (6 atoms, 48 k-points): from 6 s (bands at 11 k-points) to 11 s (bands at 77 k-points) on 4 vCPUs (AMD EPYC), summing to 24 s.", "Our DFT code, HSE06 single point with band energies (6 atoms, 32 k-points, bands at 4 k-points): 47 s on 16 vCPUs (Intel Xeon).", "Our DFT code, r²SCAN single point with band energies (6 atoms, 5×5×5 k-mesh, bands at 4 k-points): 6 s on 4 vCPUs (Intel Xeon).", "Our DFT code, r²SCAN DFPT Γ-point phonons, permittivity and Born charges with their ground state (6 atoms, 48 k-points, further k-points of its own for the field's response): 17 s on 16 vCPUs (Intel Xeon).", "pydefect, finite-size charge corrections, 23 runs: 1 to 6 s each on 4 vCPUs (AMD EPYC), summing to 56 s.", "Its runs, timed or not, include those on the perfect crystal, and the semilocal search for the defect's structures."]}}